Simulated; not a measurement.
{"formula": "Ba5Ag2AuO", "space_group": "Cmc2_1", "property": "Mössbauer parameters", "of": {"nucleus": "197Au"}, "method": {"name": "r²SCAN", "program": "dft", "known_error": "Those of linear gold(I) were 11 to 38% too small, and those of square-planar gold(III) up to 1.9 mm/s off, most of all where the measured one is near zero."}, "notes": ["Spin–orbit coupling is left out, which can move the gradients at and beside Au. In our tests it moved some heavy elements' by next to nothing, and Bi's in Bi₂Se₃ by over half.", "The line was fitted to shifts from −1.47 to +2.45 mm/s, so one outside that range may be further off."], "values": {"sites": {"Au": {"isomer_shift_mm_per_s": null, "quadrupole_splitting_mm_per_s": -1.2, "Vzz_1e21_V_per_m2": -11.1, "asymmetry": 0.3, "Vzz_axis": "at 76° to its shortest bond (to Ba)"}}}, "structure": {"cell": {"a": 4.627, "b": 20.4, "c": 14.388}, "sites": [["Ba", "4a", 0, 0.0083, 0], ["Ba", "4a", 0, 0.1574, 0.2565], ["Ba", "4a", 0, 0.1673, 0.6179], ["Ba", "4a", 0, 0.2074, 0.9307], ["Ba", "4a", 0, 0.4749, 0.2246], ["Ag", "4a", 0, 0.3693, 0.5783], ["Ag", "4a", 0, 0.3857, 0.9261], ["Au", "4a", 0, 0.3155, 0.2794], ["O", "4a", 0, 0.0451, 0.65]], "relaxed_in": "r²SCAN", "starting_structure": "a calculated one from the Alexandria database"}, "ground_state": {"method": "r²SCAN", "program": "dft", "energy_above_hull_meV_per_atom": 47, "magnetic_order": "none"}, "notes_on_the_results": {"notes": ["The parameters are for atoms at rest. Velocities are for the γ ray of 77.3 keV. The splitting has the sign of eQVzz, for the ground level's tabulated quadrupole moment Q of +547 mb (Stone, IAEA, INDC(NDS)-0833, 2021).", "At Au the isomer shift comes out as +8.64 mm/s.", "By Löwdin's projections in the DFT code, Au's d orbitals hold 9.69 electrons, and dxy + dx²−y² − (dxz + dyz)/2 − dz² is −0.02, with z along the axis of Vzz. These counts move charge from anions to cations, so they compare only between sites with like neighbours, and to about 0.03 electron. A positive imbalance makes Vzz more positive, but uneven p orbitals, which aren't counted, often outweigh it.", "The isomer shift is against a source in Pt, from the density at the nucleus by a straight line that is fitted to the measured shifts of 12 sites. It misses those by nearly a fifth of their range, so the shift isn't given as a value."]}, "run_times": {"this_property": ["r²SCAN single point with electric field gradients (18 atoms, 432 k-points): 75 s on 16 vCPUs (Intel Xeon).", "r²SCAN single point with electric field gradients on a coarser k-mesh as a check (18 atoms, 144 k-points): 99 s on 4 vCPUs (Intel Xeon).", "r²SCAN single point (18 atoms, 144 k-points): 50 s on 16 vCPUs (Intel Xeon).", "Together these used 40 vCPU-minutes."]}}